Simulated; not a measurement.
{"formula": "MgAg", "space_group": "Pm-3m", "property": "relaxed structure and ground state", "method": {"name": "HSEsol", "program": "dft", "in_general": "The crystal is relaxed with density functional theory in a plane-wave PAW code, using HSEsol, a hybrid of PBEsol with a quarter of exact exchange at short range, with spin. DFT starts from a learned potential's guess (PET-MAD or PET-OMat) where that lies near the starting structure, and from the starting structure too where the guess goes far. A few collinear magnetic orders are tried wherever a moment survives, and the relaxation keeps the starting symmetry unless such an order lowers it. All this is at 0 K, for perfectly ordered crystals, without zero-point energy, spin–orbit coupling, a Hubbard U or long-range dispersion forces. Here r²SCAN relaxes each crystal first and searches its magnetic orders. HSEsol then relaxes it again on a coarser k-mesh, and its energy is corrected to the usual mesh by the change that r²SCAN shows between the two. In HSE06, where we tested it, that leaves an error of about 2 meV per atom in an insulator, and up to 20 in a metal. Where both functionals give a crystal no moments and a gap of over 0.15 eV, and r²SCAN shows that the coarser mesh displaces its structure, that is corrected in the same way.", "caveats": ["HSEsol keeps HSE06's screening length, which HSE06's authors chose partly by its agreement with 13 solids' measured band gaps."]}, "notes": ["HSEsol began from r²SCAN's result, and ran on a coarser k-mesh. Its energy is corrected to the usual mesh by the change that r²SCAN shows between the two, which in a metal leaves it uncertain by 5 to 20 meV per atom."], "structure": {"cell": {"a": 3.292}, "sites": [["Mg", "1a", 0, 0, 0], ["Ag", "1b", 0.5, 0.5, 0.5]], "relaxed_in": "HSEsol", "starting_structure": "a measured one from the Crystallography Open Database", "before_relaxation": {"space_group": "Pm-3m", "cell": {"a": 3.311}, "sites": [["Mg", "1a", 0, 0, 0], ["Ag", "1b", 0.5, 0.5, 0.5]]}}, "values": {"volume_Å3_per_atom": 17.84, "density_g_per_cm3": 6.15, "formation_energy_eV_per_atom": -0.239, "band_gap_eV": 0.0, "magnetic_order": "none"}, "measured": ["Measured at an unlisted temperature: a = 3.311 Å (Matsuo et al., Scripta Metallurgica, 1978; COD 1509456). The relaxed volume is 1.7% smaller."], "notes_on_the_results": {"notes": ["Relaxed MgAg: space group Pm-3m, 2 atoms in the primitive cell, 17.84 Å³ per atom, 6.15 g/cm³", "Neighbours: Mg has 8 Ag at 2.85 Å and 6 Mg at 3.29 Å. Ag has 8 Mg at 2.85 Å and 6 Ag at 3.29 Å.", "Formation energy: −0.239 eV per atom, from hcp Mg (space group P6_3/mmc) and fcc Ag (space group Fm-3m).", "Magnetism: no moments. No lower state with moments came from a search in r²SCAN.", "r²SCAN had relaxed the crystal to 18.03 Å³ per atom.", "Band gap (HSEsol): none, so it is a metal."]}, "run_times": {"this_calculation": ["The learned potential PET-MAD, first guess at the structure, which DFT may not use (2 atoms): 14 s on 4 vCPUs (Intel Xeon).", "r²SCAN single point, 6 runs (2 atoms): from 1 s (1,458 k-points, light settings) to 5 s (256 k-points, spin-polarised) on 4 vCPUs, summing to 18 s.", "r²SCAN relaxation, 2 runs (2 atoms, 4 steps): 6 s (2,916 k-points) and 8 s (5,488 k-points) on 4 vCPUs (AMD EPYC).", "HSEsol relaxation (2 atoms, 1,372 k-points, 4 steps): 38 s on 16 vCPUs (AMD EPYC).", "Together these used 13 vCPU-minutes."]}}